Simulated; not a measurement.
{"what": "The passage of one Ga atom through monolayer 1H-MoS₂ with a 21.8° tilt boundary of pentagons and heptagons, with Mo–Mo bonds.", "series": ["Metals through monolayer 1H-MoS₂ with a 21.8° tilt boundary of pentagons and heptagons, with Mo–Mo bonds (the metal changes)", "Ga through openings in monolayer 1H-MoS₂ (the opening changes)"], "method": "Plane-wave PAW DFT in our DFT code, with a smooth cutoff about 450 eV, Gaussian smearing of 0.01 eV, a dipole correction and a search for lower electronic states at each minimum and top. Structures, and every value that names no other method, are from r²SCAN+rVV10 on Γ alone, at its own lattice constant. The values of HSE06+rVV10, rev-vdW-DF2, RPBE are single points at those structures, and not their own minima or saddles. HSE06's rVV10 has our DFT code's own fitted damping. RPBE has no dispersion. Each value under energies includes the change that r²SCAN+rVV10 gave on a Γ-centred 3×3 k-mesh. The periodic cell is neutral, with one guest, and the sheet free-standing, with no substrate, metal film or field. Energies are static, with no zero-point or thermal terms, and with collinear spin and no spin–orbit coupling.", "search": "The learned potential PET-MAD-S 1.6 proposed the structures: it dropped the atom on up to ten spots of each face (or of one, where they're alike) and put it at 16 random places in the sheet, all within 2.6 Å of the defect's middle, and relaxed 6 ways through, of which 1 had its minima relaxed in DFT. The minima and tops given here were then relaxed in r²SCAN+rVV10, with every atom free and the cell fixed, the tops by a climbing elastic band. The atom was also dropped into the widest channel in r²SCAN+rVV10 itself. The path is the lowest over all those hops, which may be joined through copies by symmetry. Hops that looked far lower than the highest weren't climbed. No path was tried on which the atom stays behind in place of one of the sheet's, so a lower route may exist. The landings and the path were chosen on the coarser k-mesh. In choosing the deepest minimum, one more within 0.15 eV of the lowest was also compared on the finer one.", "lab_check": "The barriers are unchecked, as we found no measured one for a metal's passage through a known opening. Against related measurements, mostly on supported sheets or bulk crystals, r²SCAN+rVV10 missed two of our marks. Taking a top under the free atom's energy plus 0.3 eV as passable, it gave 4 of 5 reported outcomes (3 of them inferred with DFT's help), but not the only one that was blocked, Au at bilayer silica. For K on graphene it gave a binding 46% (0.46 eV) stronger, and a height just over 7% lower, than those on graphite, against marks of 25% and 7%. It met our marks on 6 bond lengths in graphene's holes (1.2% off on average; 4 are EXAFS fits of N-doped carbon powders) and on adatoms' sites and magnetism (5 of 6 right, but not Co's site).", "known_errors": "The search can miss a lower path or minimum. A second one, with other random starts and twice the effort, moved 5 of 58 random cases' barriers by over 0.1 eV: one down by 0.4 eV (53%), and four up by 8 to 14%. Another learned potential led DFT to a barrier over 0.1 eV lower in 2 of 27 (by 4 to 5%), and to such a deeper minimum in 1 of 28 (by 7% of its binding). Cells about twice as large moved 10 barriers by 0.05 eV on average (1.5% of their mean, but 45% of the smallest), and their binding energies by up to 7%, though the cases that depend most on the k-mesh weren't among them. In 4 cases VASP, on the same structures, differed by up to 0.02 eV in the barrier (at most 8%) and up to 0.13 eV in the binding energy (29% of that one).", "definitions": "A minimum counts if the guest has pulled none of the sheet's atoms from its place and lies within 3.4 Å of the defect's axis, or else only where no other was found. A landing is the lowest such one that an atom dropped from that side relaxed into, which can lie within the sheet, or at which the proposed paths stopped at over 2.1 Å from the middle on that side, if the way from there has the same top. A barrier is the path's top over that landing, so it leaves out the energy to get away again afterwards. The binding energy is the free atom's and the empty sheet's, less that of the deepest minimum that counts, which needn't lie on the path. A height is over the sheet's middle plane, as that lies about the atom. The solid metal is α-Ga.", "empty_sheet": {"cell": "Mo40S80", "unstrained_lattice_constant_A": 3.172, "faces_are_alike": true, "widest_straight_channel_radius_to_the_nuclei_A": 2.07, "cell_moment_muB": {"r²SCAN+rVV10": 0.0, "HSE06+rVV10": 0.0, "rev-vdW-DF2": 0.0, "RPBE": 0.0}, "highest_filled_and_lowest_empty_level_from_the_upper_vacuum_eV": {"r²SCAN+rVV10": [-5.43, -5.31], "HSE06+rVV10": [-5.77, -5.17]}, "about": "The cell holds two opposed boundaries, 10.5 Å apart, and its sides were relaxed before the guest came. The second has the other element's like bonds, and the levels can be its."}, "free_atom_moment_muB": {"r²SCAN+rVV10": 1.0, "HSE06+rVV10": 1.0, "rev-vdW-DF2": 1.0, "RPBE": 1.0}, "outcome": "In r²SCAN+rVV10 the cell's moment is 3 μB at the upper landing and 1 at the top, so the barrier assumes that the spin changes freely on the way. In r²SCAN+rVV10 the opening holds the atom 1.4 eV more tightly than the perfect sheet does, so getting away costs more than passing.", "energies": {"barrier_from_above_eV": {"r²SCAN+rVV10": 0.4, "HSE06+rVV10": 0.34, "rev-vdW-DF2": 0.58, "RPBE": 0.62}, "binding_energy_eV": {"r²SCAN+rVV10": 2.86, "HSE06+rVV10": 3.1, "rev-vdW-DF2": 2.71, "RPBE": 2.11}, "top_over_the_free_atom_eV": {"r²SCAN+rVV10": -2.47, "HSE06+rVV10": -2.77, "rev-vdW-DF2": -2.13, "RPBE": -1.49}, "deepest_minimum_over_the_solid_metal_eV": {"r²SCAN+rVV10": 0.17}, "top_over_the_solid_metal_eV": {"r²SCAN+rVV10": 0.57}, "deepest_minimum_over_an_adatom_on_the_perfect_sheet_eV": {"r²SCAN+rVV10": -1.45, "HSE06+rVV10": -1.6, "rev-vdW-DF2": -1.4, "RPBE": -1.35}, "top_over_an_adatom_on_the_perfect_sheet_eV": {"r²SCAN+rVV10": -1.05, "HSE06+rVV10": -1.26, "rev-vdW-DF2": -0.82, "RPBE": -0.73}}, "agreement": {"barrier_from_above": "The 4 functionals span 0.28 eV (70% of r²SCAN+rVV10's value), and agree on the sign.", "binding_energy": "The 4 functionals span 0.99 eV (35% of r²SCAN+rVV10's value), and agree on the sign.", "top_over_the_free_atom": "The 4 functionals span 1.28 eV (52% of r²SCAN+rVV10's value), and agree on the sign."}, "rates": {"about": "log₁₀ of the passages a second of an atom at the upper landing, by Arrhenius's law with an assumed, and not calculated, attempt frequency of 10¹³ per second. It leaves out getting away on the far side, and the atom's leaving by easier ways.", "at_100_C": {"r²SCAN+rVV10": 7.6, "HSE06+rVV10": 8.4, "rev-vdW-DF2": 5.2, "RPBE": 4.6, "spread_in_decades": 3.8}, "at_400_C": {"r²SCAN+rVV10": 10.0, "HSE06+rVV10": 10.5, "rev-vdW-DF2": 8.7, "RPBE": 8.4, "spread_in_decades": 2.1}}, "landing_from_above": {"height_A": 2.85, "nearest_neighbours_A": {"S": [2.81, 2.81], "Mo": [3.12, 3.12]}, "guest_hirshfeld_moment_muB": 0.0, "guest_bader_charge_e": 0.55, "largest_move_of_a_sheet_atom_A": 0.09, "cell_moment_muB": {"r²SCAN+rVV10": 3.0, "HSE06+rVV10": 3.0, "rev-vdW-DF2": 2.11, "RPBE": 2.61}, "about_the_moments": "On the finer k-mesh r²SCAN+rVV10 gives the cell 1.0 μB, so these moments, and the splitting of any levels, come partly from the coarser one.", "highest_filled_and_lowest_empty_level_from_the_upper_vacuum_eV": {"r²SCAN+rVV10": [-5.47, -5.37], "HSE06+rVV10": [-5.77, -5.32]}}, "top_of_the_path": {"height_A": 1.92, "nearest_neighbours_A": {"S": [2.3], "Mo": [2.66, 2.66]}, "guest_hirshfeld_moment_muB": 0.26, "guest_bader_charge_e": 0.67, "largest_move_of_a_sheet_atom_A": 0.26, "cell_moment_muB": {"r²SCAN+rVV10": 1.0, "HSE06+rVV10": 1.0, "rev-vdW-DF2": 1.0, "RPBE": 1.0}, "highest_filled_and_lowest_empty_level_from_the_upper_vacuum_eV": {"r²SCAN+rVV10": [-5.44, -5.36], "HSE06+rVV10": [-5.7, -5.23]}, "energy_of_bending_the_sheet_alone_eV": 0.46}, "path": {"about": "From above to below, in r²SCAN+rVV10, without the finer mesh. Energies count from the landing from above, and the images' include the smearing's entropy.", "steps": [{"minimum_eV": 0.0, "height_A": 2.85, "nearest_neighbours_A": {"S": [2.81, 2.81], "Mo": [3.12, 3.12]}}, {"hop": "climbed", "top_eV": 0.4, "images_height_A": [2.85, 2.6, 1.92, 1.43, 1.0], "images_eV": [0.0, 0.1, 0.4, 0.13, 0.0], "images_cell_moment_muB": [3.0, 3.0, 1.0, 1.0, 1.0]}, {"minimum_eV": 0.0, "height_A": 1.0, "nearest_neighbours_A": {"S": [2.18], "Mo": [2.46, 2.46, 2.62, 2.62]}}, {"hop": "climbed", "top_eV": 0.31, "images_height_A": [1.0, 0.21, -0.94, -0.91, -0.91], "images_eV": [0.0, 0.19, 0.02, 0.31, 0.3], "images_cell_moment_muB": [1.0, 1.0, 1.0, 1.0, 1.0], "its_dips_relaxed": [{"minimum_eV": 0.0, "height_A": -1.0, "nearest_neighbours_A": {"S": [2.18], "Mo": [2.46, 2.46, 2.62, 2.62]}}]}, {"minimum_eV": 0.3, "height_A": -0.91, "nearest_neighbours_A": {"S": [2.2], "Mo": [2.52, 2.55, 2.56, 2.64]}}, {"hop": "climbed", "top_eV": 0.4, "images_height_A": [-0.91, -0.94, -1.32, -1.92, -2.67, -2.85], "images_eV": [0.3, 0.02, 0.08, 0.4, 0.07, 0.0], "images_cell_moment_muB": [1.0, 1.0, 1.0, 1.0, 3.0, 3.0], "its_dips_relaxed": [{"minimum_eV": 0.0, "height_A": -0.99, "nearest_neighbours_A": {"S": [2.18], "Mo": [2.46, 2.46, 2.61, 2.61]}}]}, {"minimum_eV": 0.0, "height_A": -2.85, "nearest_neighbours_A": {"S": [2.81, 2.81], "Mo": [3.12, 3.12]}}], "crosses_this_far_from_the_axis_A": 0.1}, "structures": {"about": "Cartesian positions in Å, from r²SCAN+rVV10, of the guest and of 24 of the sheet's atoms about its way.", "cell": [[16.932, 0.0, 0.0], [0.0, 20.971, 0.0], [0.0, 0.0, 17.0]], "empty": ["Mo 1.95 1.17 0.00", "S 0.56 2.29 1.57", "S 0.56 2.29 -1.57", "S -2.35 -3.32 1.53", "S -2.35 -3.32 -1.53", "Mo -1.20 -1.83 0.00", "Mo -1.20 1.83 0.00", "S -2.35 3.32 1.53", "S -2.35 3.32 -1.53", "Mo -3.78 0.00 0.00", "S -1.87 0.00 1.51", "S -1.87 0.00 -1.51", "Mo 1.17 4.10 0.00", "S 3.65 1.44 1.61", "S 3.65 1.44 -1.61", "Mo 4.28 3.11 0.00", "Mo 1.17 -4.10 0.00", "Mo 1.95 -1.17 0.00", "S 0.56 -2.29 1.58", "S 0.56 -2.29 -1.57", "S 3.65 -1.44 1.61", "S 3.65 -1.44 -1.61", "Mo 4.69 0.00 0.00", "Mo 4.28 -3.11 0.00"], "landing_from_above": ["Ga 1.38 0.00 2.88", "Mo 1.89 1.19 0.04", "S 0.52 2.36 1.61", "S 0.54 2.31 -1.56", "S -2.38 -3.37 1.55", "S -2.37 -3.35 -1.53", "Mo -1.21 -1.89 0.02", "Mo -1.21 1.89 0.02", "S -2.38 3.37 1.55", "S -2.37 3.35 -1.53", "Mo -3.76 0.00 0.02", "S -1.82 0.00 1.51", "S -1.82 0.00 -1.46", "Mo 1.16 4.11 0.01", "S 3.64 1.46 1.64", "S 3.61 1.43 -1.57", "Mo 4.26 3.09 0.02", "Mo 1.16 -4.11 0.01", "Mo 1.89 -1.19 0.04", "S 0.52 -2.36 1.61", "S 0.54 -2.31 -1.56", "S 3.64 -1.46 1.64", "S 3.61 -1.43 -1.57", "Mo 4.66 0.00 0.04", "Mo 4.26 -3.09 0.02"], "top_of_the_path": ["Ga 0.44 0.00 2.03", "Mo 1.83 1.23 0.12", "S 0.52 2.50 1.73", "S 0.53 2.35 -1.50", "S -2.40 -3.43 1.60", "S -2.35 -3.36 -1.50", "Mo -1.19 -1.98 0.10", "Mo -1.19 1.98 0.10", "S -2.40 3.43 1.60", "S -2.35 3.36 -1.50", "Mo -3.75 0.00 0.04", "S -1.83 0.00 1.66", "S -1.72 0.00 -1.32", "Mo 1.18 4.14 0.03", "S 3.63 1.49 1.66", "S 3.54 1.42 -1.53", "Mo 4.26 3.09 0.02", "Mo 1.18 -4.14 0.03", "Mo 1.83 -1.23 0.12", "S 0.51 -2.50 1.73", "S 0.53 -2.35 -1.50", "S 3.63 -1.49 1.66", "S 3.54 -1.42 -1.53", "Mo 4.62 0.00 0.07", "Mo 4.26 -3.09 0.02"]}, "run_times": ["relaxation with r²SCAN+rVV10 in our DFT code (3 atoms): 6 s on 8 vCPUs (AMD EPYC).", "starting structures, relaxed by the learned potential PET-MAD-S 1.6 (120 atoms): 82 s on 4 vCPUs (AMD EPYC).", "relaxation with r²SCAN+rVV10 in our DFT code (120 atoms): 46 s on 16 vCPUs (AMD EPYC).", "r²SCAN+rVV10 relaxations in our DFT code, with searches for lower electronic states, 11 runs (120 to 121 atoms): 256 to 3,628 s each on 16 vCPUs (AMD EPYC, Intel Xeon).", "a search for resting places and paths, by the learned potential PET-MAD-S 1.6 (121 atoms): 1,080 s on 8 vCPUs (AMD EPYC).", "r²SCAN+rVV10 climbing elastic band in our DFT code, with a search for lower electronic states at its top, 3 runs (121 atoms): 2,928 to 3,294 s each on 16 vCPUs (AMD EPYC, Intel Xeon).", "single points in our DFT code, with searches for lower electronic states, by r²SCAN+rVV10, rev-vdW-DF2, RPBE, 5 runs (1 to 121 atoms): 396 to 10,477 s each on 16 vCPUs (AMD EPYC, AMD EPYC 9755, Intel Xeon).", "HSE06+rVV10 single point in our DFT code, started from r²SCAN+rVV10's, with searches for lower electronic states, 2 runs (121 atoms): 106 to 158 s each on one H100.", "single points in our DFT code, with searches for lower electronic states, by r²SCAN+rVV10 (120 atoms): 766 s on 16 vCPUs (AMD EPYC).", "HSE06+rVV10 single point in our DFT code, started from r²SCAN+rVV10's, with searches for lower electronic states, 2 runs (1 to 120 atoms): 32 to 126 s each on one H200.", "r²SCAN+rVV10 relaxation of the solid metal in our DFT code (4 atoms): 25 s on 8 vCPUs (AMD EPYC)."]}